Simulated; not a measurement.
{"formula": "Ca2MgO3", "space_group": "P-3m1", "property": "point defect", "of": {"defect": "interstitial H"}, "method": {"name": "r²SCAN supercell at one k-point, searched from several starting structures in PBEsol, corrected for its size, and set against HSE06's band edges", "program": "VASP 6.6.1, with our DFT code for the band edges and the permittivity, and pydefect 0.10.1 for the correction", "known_error": "Hydrogen's levels were 0.07 eV from measured ones on average in eight semiconductors, though in wide gaps it came out deep where a shallow state is also seen; formation energies were 0.5 eV off for Schottky and Frenkel pairs, nearly all in halides, and a like calculation of neutral oxygen vacancies was 0.8 eV off."}, "notes": ["Charges from +1 to −1 were calculated, in a supercell of 54 atoms whose images lie 9.8 Å apart. There, at one mean-value k-point, away from Γ, VASP relaxed twelve defect structures with PBEsol, and then, with r²SCAN, the best at each charge that the defect held. A relaxation stops, often at its first step in the second functional, once it is predicted to gain under 4 meV more in the first or 8 meV in the second, and that gain is counted. One that runs out of steps may have up to 50 meV left. The size correction (after Kumagai and Oba) uses a static permittivity of 13.2 to 13.9 by axis.", "Only its likeliest places were calculated, so a lower one may have been missed. Only the nearest neighbours are listed, so longer bonds may be left out. HSE06 often makes so wide a gap too narrow, by a few tenths of an eV or, in the widest, by over 2 eV, so levels may lie further from one edge or both than is given, and one just inside the true gap may be missed. The edges' error also passes into the formation energies of charged states, and of those with a shallow or localised carrier.", "The remaining notes are on the crystal's structure and ground state.", "The gap in r²SCAN is typically 20 to 30% too narrow, by our tests."], "structure": {"cell": {"a": 3.257, "c": 7.999}, "sites": [["Ca", "2d", "1/3", "2/3", 0.323], ["Mg", "1a", 0, 0, 0], ["O", "1b", 0, 0, 0.5], ["O", "2d", "1/3", "2/3", 0.8536]], "relaxed_in": "r²SCAN", "starting_structure": "a calculated one from the Open Quantum Materials Database"}, "values": {"host_band_gap_eV": 5.73, "stable_charges": [1, -1], "transition_levels": [{"charges": "+1/-1", "above_valence_band_eV": 3.91, "below_conduction_band_eV": 1.82}], "formation_energy_with_fermi_level_at_valence_band_top_eV": {"+1": -1.45, "-1": 6.37}, "formation_energy_with_fermi_level_in_mid_gap_eV": 1.42, "growth_for_these_energies": {"favours_the_defect": "most", "chemical_potentials_from_elements_at_0_K_eV": {"H": -0.71}, "in_equilibrium_with": ["H₂ gas at 1000 K and 1 bar"]}}, "ground_state": {"method": "r²SCAN", "program": "our DFT code", "energy_above_hull_meV_per_atom": 80, "magnetic_order": "none"}, "notes_on_the_results": {"notes": ["Aligned by the mean electrostatic potential, HSE06's valence-band top lies 0.76 eV below r²SCAN's, and its conduction-band bottom 0.38 eV above r²SCAN's, whose gap is 4.59 eV with the supercell's settings. Unless it is said below, a deep level stays put while those edges move, so its depth changes by that edge's shift.", "The level (+1/−1) takes more than one electron at once (negative U), and there the charge 0 lies 1.20 eV higher.", "At a charge of +1, it has 1 O at 1.00 Å. At a charge of −1, it has 1 Mg at 1.79 Å and 3 Ca at 1.96 to 1.98 Å.", "With the Fermi level at the valence-band top, the formation energy is 3.67 eV at a charge of 0. By these runs that charge is never stable.", "H₂ is taken as no richer than at 1000 K and 1 bar, and all else is at 0 K. Steam and hydrogen's other gaseous compounds are counted only as solids at 0 K, so in a crystal that hydrogen reduces easily the true formation energy is higher. With the Fermi level less than 1.45 eV above the valence-band top its energy is below zero, so it would form until it had pushed the Fermi level back."]}, "run_times": {"this_property": ["Our DFT code, r²SCAN single point (6 atoms, 144 k-points): 2 s on 4 vCPUs (Intel Xeon 6975P-C).", "Our DFT code, HSE06 single point with band energies (6 atoms, 72 k-points, bands at 1 k-point): 7 s on 16 vCPUs (AMD EPYC).", "Our DFT code, r²SCAN single point with band energies (6 atoms, 243 k-points, bands at 4 k-points): 4 s on 4 vCPUs (Intel Xeon 6975P-C).", "Our DFT code, r²SCAN DFPT Γ-point phonons, permittivity and Born charges with their ground state (6 atoms, 144 k-points, further k-points of its own for the field's response): 19 s on 4 vCPUs (AMD EPYC).", "pydefect, finite-size charge corrections, 12 runs: 2 to 3 s each on 4 vCPUs (Intel Xeon), summing to 31 s.", "Its runs, timed or not, include those on the perfect crystal, and any on an element, but not those behind its hull of competing phases."]}}